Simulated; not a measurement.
{"film": "amorphous InGaZnO₄ of low density (5.24 g/cm³)", "defect": "an oxygen vacancy", "method": "Plane-wave PAW DFT in VASP 6.6.1, with the potentials In_d, Ga_d_GW, Zn, O and H, at 450 eV, in a periodic amorphous cell of about 72 metal atoms, made self-consistent at the one k-point (¼, ¼, ¼). Each run begins with a rough one in PBEsol, which in a charged cell gives a BRMIX warning, as it starts from neutral atoms. Every run is a single point at a structure that r²SCAN relaxed in our DFT code, in a cell that a learned potential had quenched. A defect's structure is a minimum from a search about one site. It needn't be the lowest there, nor its charge the stable one. The cell has one defect for about 100 O, and a uniform background cancels any charge. Its O are matched to the perfect film's by the least movement, which also names any vacant site, and a distance from the defect is from the nearest of that site and its H. r²SCAN and LAK are meta-GGAs, and HSE06 is a screened hybrid. A hyperfine coupling, as ESR or ENDOR sees it, is between the cell's one unpaired electron and a nucleus, with the atoms at rest, scalar relativity and no spin–orbit coupling. It has an isotropic (Fermi contact) part and a dipolar one, and its principal values include both. The core's polarisation is included for O, and left out for the metals. The nuclear g-factors are 5.586 for ¹H, −0.758 for ¹⁷O, 1.231 for ¹¹⁵In, 1.344 for ⁶⁹Ga and 0.350 for ⁶⁷Zn, from PySCF's table. An atom's spin is that within its own sphere, so the atoms' spins add up to less than one, and H's small sphere holds only about 37% of a neutral H atom's. The spread is the share of the atoms over which the spin lies, by the participation ratio of their spins' sizes. The pattern's standard deviation is that in field of all the ESR lines together, resolved splittings included, from the couplings of all the cell's In, Ga and H, taken as those isotopes, over all directions, at a g of 2 and in a much greater field. It isn't one line's width, and where one nucleus gives most of it, ESR may see separate lines. In, Ga and Zn count as bonded to O within 2.65, 2.35 and 2.5 Å, and to H within 2.45, 2.2 and 2.25, and H to O within 1.3.", "film's_making": "The film is modelled by 8 cubic, periodic and stoichiometric cells of 168 atoms, with no surface and no hydrogen of their own. A learned potential cooled each from a melt, at 10 K/ps from 1,900 to 700 K, in a swollen box that it then released, which left it less dense, with wider voids. r²SCAN relaxed the cells to zero pressure, though a cube keeps a shear stress of about 1 GPa, and aged them: it put a vacancy (neutral, and +2) or a proton at each O, or a hydride beside each metal atom, relaxed, undid that and relaxed again, and kept any form that was over 0.04 eV lower with no O–O or metal–metal bond. A wider search can still find lower ones. A sputtered or ALD film isn't made so, and its structure may differ.", "known_errors": "Such a form is almost never the stable one, and many sites have none. Of about 2,100, 99% lay over the mean of the two neighbouring charges in HSE06, and a neutral H atom by 1.7 to 3.2 eV. In eight small radicals in r²SCAN, each element's largest principal values were on average within 3% of those of PySCF with all electrons. In another, whose spin lies in a p orbital of O, r²SCAN's isotropic part there was 50% too large, and HSE06's 4%. At a Zn with spin in its d shell, the core's term that is left out can exceed the isotropic coupling. In six defects' cells in r²SCAN, four k-points moved the largest isotropic coupling by at most 3%, though in three the gap closed, so a larger cell, which wasn't tried, might not hold the electron so. LAK's and HSE06's values are at r²SCAN's structure, and would differ at their own. No second code has repeated a film.", "lab_check": "Against the largest principal values at ten nuclei, of interstitial Zn in ZnSe, H in CaF₂, muonium in MgO and the radicals ZnH, GaO and InO, HSE06's median miss was 5%, with eight within 30%, which passes our bars of 15% and three quarters. r²SCAN's was 5%, and LAK's 6%. But the only Ga and In among them, in GaO and InO, were 46 and 68% too small in HSE06, 30 and 44% in r²SCAN, and 10 and 12% in LAK. We found no measured coupling of a vacancy, or in a film.", "series": "Hyperfine couplings: oxygen vacancies in amorphous InGaZnO₄ of low density (5.24 g/cm³)", "cell": {"name": "cell 8, site 141, from a later search", "atoms_with_no_defect": "In24 Ga24 Zn24 O96", "side_Å": 13.34, "film's_density_g/cm³": 5.24}, "charge": "+1", "metals_about_the_vacant_site_in_the_perfect_film": "Ga2Zn", "atoms_within_4_Å_of_the_defect_or_described_below,_by_their_numbers_in_this_cell,_xyz_in_Å": "the vacant site: 0.00 0.00 0.00; Ga 33: 1.61 0.63 -0.31; Ga 46: -1.47 0.07 -1.06; O 95: 1.82 -1.13 0.56; Zn 63: 0.32 -1.43 1.70; O 72: -2.58 -0.37 0.30; O 105: 0.94 2.29 -0.89; O 94: 2.47 0.00 -1.81; O 114: -1.28 -0.70 -2.73; O 91: -1.86 1.83 -1.74; Ga 38: -0.74 2.96 -0.80; O 149: -0.54 -0.69 3.17; O 127: 2.82 1.62 0.69; O 87: -1.24 2.96 0.98; In 23: 2.15 -2.01 -1.76; O 160: -0.68 -3.08 1.39; Zn 52: -2.62 -2.29 0.76; O 85: 0.61 -3.50 -1.48; O 81: 2.17 0.05 3.30; In 22: 3.50 -1.08 2.07; In 8: 2.56 3.65 -0.33", "electrons": "one more than O²⁻, OH⁻, H⁻ and H₂ need", "spin's_spread": {"r²SCAN": 0.052, "LAK": 0.052, "HSE06": 0.045}, "atom_with_the_most_spin_in_its_sphere": {"r²SCAN": "Ga 46", "LAK": "Ga 46", "HSE06": "Ga 46"}, "nuclei,_which_are_any_H_and_the_atoms_with_the_most_spin_or_contact_density": [{"nucleus": "⁶⁹Ga of atom 46", "neighbours": "O at 1.81, 1.84 and 1.92 Å; nearest metal In at 2.99 Å", "from_the_defect_Å": 1.82, "in_the_perfect_film": "O at 1.80, 1.83, 1.84 and 1.92 Å; nearest metal Ga at 3.02 Å", "moved_from_there_Å": 0.17, "spin_in_s,_p_and_d": {"r²SCAN": "0.064 0.076 0.015", "LAK": "0.064 0.074 0.014", "HSE06": "0.066 0.080 0.016"}, "isotropic_coupling_MHz": {"r²SCAN": 1230, "LAK": 1244, "HSE06": 1242}, "principal_values_MHz": {"r²SCAN": [1175, 1181, 1336], "LAK": [1185, 1190, 1357], "HSE06": [1185, 1190, 1352]}}, {"nucleus": "¹⁷O of atom 72", "neighbours_(and_how_many_O_each_metal_has)": "Ga at 1.81 Å (3 O), Zn at 1.97 Å (4 O), Zn at 1.99 Å (4 O)", "from_the_defect_Å": 2.62, "in_the_perfect_film": "Ga at 1.80 Å (4 O), Zn at 1.93 Å (4 O), Zn at 1.94 Å (4 O)", "moved_from_there_Å": 0.21, "spin_in_s,_p_and_d": {"r²SCAN": "0.007 0.064 0.000", "LAK": "0.007 0.069 0.000", "HSE06": "0.007 0.061 0.000"}, "isotropic_coupling_MHz": {"r²SCAN": -59.4, "LAK": -60.6, "HSE06": -58.1}, "principal_values_MHz": {"r²SCAN": [-46.2, -46.8, -85.3], "LAK": [-47.7, -48.0, -86.2], "HSE06": [-45.0, -45.7, -83.5]}}, {"nucleus": "¹⁷O of atom 105", "neighbours_(and_how_many_O_each_metal_has)": "Ga at 1.81 Å (4 O), Ga at 1.89 Å (4 O), In at 2.19 Å (6 O)", "from_the_defect_Å": 2.63, "in_the_perfect_film": "Ga at 1.81 Å (4 O), Ga at 1.86 Å (4 O), In at 2.15 Å (6 O)", "moved_from_there_Å": 0.34, "spin_in_s,_p_and_d": {"r²SCAN": "0.006 0.050 0.000", "LAK": "0.006 0.054 0.000", "HSE06": "0.006 0.048 0.000"}, "isotropic_coupling_MHz": {"r²SCAN": -49.4, "LAK": -51.8, "HSE06": -49.6}, "principal_values_MHz": {"r²SCAN": [-39.4, -39.5, -69.5], "LAK": [-41.4, -42.0, -72.1], "HSE06": [-39.6, -39.8, -69.4]}}, {"nucleus": "⁶⁹Ga of atom 33", "neighbours": "O at 1.84, 1.85, 1.89 and 1.97 Å; nearest metal In at 3.06 Å", "from_the_defect_Å": 1.76, "in_the_perfect_film": "O at 1.81, 1.82, 1.84 and 1.86 Å; nearest metal In at 3.10 Å", "moved_from_there_Å": 0.28, "spin_in_s,_p_and_d": {"r²SCAN": "0.017 0.025 0.011", "LAK": "0.016 0.023 0.011", "HSE06": "0.017 0.026 0.012"}, "isotropic_coupling_MHz": {"r²SCAN": 327, "LAK": 308, "HSE06": 317}, "principal_values_MHz": {"r²SCAN": [305, 308, 367], "LAK": [285, 287, 352], "HSE06": [295, 297, 358]}}, {"nucleus": "¹¹⁵In of atom 22", "neighbours": "O at 2.09, 2.12, 2.13, 2.16 and 2.26 Å; nearest metal In at 3.16 Å", "from_the_defect_Å": 4.21, "in_the_perfect_film": "O at 2.08, 2.08, 2.13, 2.14 and 2.20 Å; nearest metal In at 3.20 Å", "moved_from_there_Å": 0.16, "spin_in_s,_p_and_d": {"r²SCAN": "0.004 0.003 0.001", "LAK": "0.003 0.003 0.001", "HSE06": "0.004 0.003 0.001"}, "isotropic_coupling_MHz": {"r²SCAN": 113, "LAK": 90, "HSE06": 100}, "principal_values_MHz": {"r²SCAN": [109, 109, 121], "LAK": [86, 86, 98], "HSE06": [96, 97, 108]}}, {"nucleus": "¹¹⁵In of atom 8", "neighbours": "O at 2.05, 2.17, 2.18, 2.19, 2.29 and 2.60 Å; nearest metal Zn at 3.14 Å", "from_the_defect_Å": 4.47, "in_the_perfect_film": "O at 2.05, 2.16, 2.16, 2.21, 2.34 and 2.61 Å; nearest metal Ga at 3.10 Å", "moved_from_there_Å": 0.12, "spin_in_s,_p_and_d": {"r²SCAN": "0.003 0.002 0.001", "LAK": "0.003 0.002 0.001", "HSE06": "0.003 0.002 0.001"}, "isotropic_coupling_MHz": {"r²SCAN": 93.3, "LAK": 75.4, "HSE06": 80.7}, "principal_values_MHz": {"r²SCAN": [90.8, 91.0, 98.0], "LAK": [72.7, 72.9, 80.4], "HSE06": [78.2, 78.3, 85.5]}}], "ESR_pattern's_standard_deviation_mT": {"whole": {"r²SCAN": 54.2, "LAK": 53.3, "HSE06": 53.7}, "without_the_nucleus_that_adds_most": {"r²SCAN": 22.6, "LAK": 18.9, "HSE06": 20.4}}, "run_times": ["r²SCAN single point with spin, and hyperfine couplings, in VASP (167 atoms): 2,184 s on 16 vCPUs (AMD EPYC).", "LAK single point with spin, and hyperfine couplings, in VASP (167 atoms): 2,827 s on 16 vCPUs (AMD EPYC).", "HSE06 single point with spin, and hyperfine couplings, in VASP (167 atoms): 2,833 s on 32 vCPUs (AMD EPYC)."]}